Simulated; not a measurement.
{"formula": "Bi2Mo3O12", "space_group": "P2_1/c", "property": "relaxed structure and ground state", "method": {"name": "r²SCAN0", "program": "dft", "in_general": "The crystal is relaxed with density functional theory in a plane-wave PAW code, using r²SCAN0, a hybrid of r²SCAN with a quarter of exact exchange, with spin. DFT starts from a learned potential's guess (PET-MAD or PET-OMat) where that lies near the starting structure, and from the starting structure too where the guess goes far. A few collinear magnetic orders are tried wherever a moment survives, and the relaxation keeps the starting symmetry unless such an order lowers it. All this is at 0 K, for perfectly ordered crystals, without zero-point energy, spin–orbit coupling, a Hubbard U or long-range dispersion forces. Here r²SCAN relaxes each crystal first and searches its magnetic orders. r²SCAN0 then relaxes it again on a coarser k-mesh, and its energy is corrected to the usual mesh by the change that r²SCAN shows between the two. In HSE06, where we tested it, that leaves an error of about 2 meV per atom in an insulator, and up to 20 in a metal. Where both functionals give a crystal no moments and a gap of over 0.15 eV, and r²SCAN shows that the coarser mesh displaces its structure, that is corrected in the same way.", "caveats": ["Here k is in the reciprocal axes of the conventional cell. r²SCAN0 is meant for wide gaps. In our tests, those that it put under 5 eV were 0.8 eV too wide on average.", "Spin–orbit coupling, which is left out, may narrow this gap. In our tests on 266 insulators with bismuth, pooled over methods from PBE and r²SCAN to hybrids and G₀W₀, it took 0.45 eV off the gap in the median, and up to 1.7."]}, "caution": "Some of these results are doubtful; see the notes after them.", "values": {"volume_Å3_per_atom": 14.02, "density_g_per_cm3": 6.25, "formation_energy_eV_per_atom": -1.813, "band_gap_eV": 4.85, "least_direct_gap_eV": 4.87, "magnetic_order": "none"}, "structure": {"cell": {"a": 7.671, "b": 11.437, "c": 11.978, "beta": 114.84}, "sites": [["Bi", "4e", 0.0877, 0.1293, 0.4135], ["Bi", "4e", 0.2634, 0.6346, 0.7535], ["Mo", "4e", 0.0391, 0.6124, 0.4188], ["Mo", "4e", 0.2628, 0.1332, 0.8062], ["Mo", "4e", 0.4245, 0.651, 0.1091], ["O", "4e", 0.0434, 0.2094, 0.802], ["O", "4e", 0.0608, 0.056, 0.2401], ["O", "4e", 0.13, 0.2088, 0.0807], ["O", "4e", 0.1279, 0.5507, 0.5793], ["O", "4e", 0.1616, 0.0604, 0.6683], ["O", "4e", 0.2221, 0.6965, 0.1508], ["O", "4e", 0.2284, 0.7007, 0.4355], ["O", "4e", 0.2971, 0.5639, 0.9823], ["O", "4e", 0.3005, 0.0316, 0.9152], ["O", "4e", 0.3722, 0.2062, 0.4246], ["O", "4e", 0.4577, 0.0527, 0.2791], ["O", "4e", 0.4936, 0.1826, 0.8033]], "relaxed_in": "r²SCAN0", "starting_structure": "a calculated one from the Materials Project", "before_relaxation": {"space_group": "P2_1/c", "cell": {"a": 7.695, "b": 11.408, "c": 11.848, "beta": 114.31}, "sites": [["Bi", "4e", 0.093, 0.1293, 0.4224], ["Bi", "4e", 0.2611, 0.6328, 0.7582], ["Mo", "4e", 0.0477, 0.6154, 0.4189], ["Mo", "4e", 0.2594, 0.1318, 0.7952], ["Mo", "4e", 0.4239, 0.6484, 0.1069], ["O", "4e", 0.0471, 0.2075, 0.8012], ["O", "4e", 0.059, 0.0517, 0.2384], ["O", "4e", 0.1244, 0.2119, 0.0769], ["O", "4e", 0.1421, 0.5485, 0.5752], ["O", "4e", 0.1526, 0.0575, 0.6535], ["O", "4e", 0.22, 0.6961, 0.1464], ["O", "4e", 0.2328, 0.7074, 0.4279], ["O", "4e", 0.297, 0.5578, 0.9777], ["O", "4e", 0.3105, 0.0272, 0.9056], ["O", "4e", 0.3785, 0.2068, 0.4307], ["O", "4e", 0.4579, 0.0479, 0.2802], ["O", "4e", 0.4831, 0.1889, 0.7897]]}}, "notes_on_the_results": {"notes": ["Relaxed Bi₂Mo₃O₁₂: space group P2_1/c, 68 atoms in the primitive cell, 14.02 Å³ per atom, 6.25 g/cm³", "Neighbours: Bi1 has 8 O (4 at 2.17 to 2.30 and 4 at 2.65 to 2.97 Å). Bi2 has 8 O at 2.13 to 2.98 Å. Mo1, Mo2 and Mo3 have 5 O (4 at 1.68 to 1.89 and 1 at 2.14 to 2.27 Å) [distorted MoO₅ square pyramid; more O from 2.61 Å]. O1 and O6 have 1 Mo at 1.88 to 1.89 Å and 2 Bi at 2.22 to 2.32 Å. O2 has 1 Mo at 1.84 Å and 2 Bi at 2.17 and 2.64 Å. O3 and O11 have 1 Mo at 1.69 to 1.70 Å and 1 Bi at 2.55 to 2.65 Å (Mo–O–Bi 127 to 138°). O4, O10 and O12 have 2 Mo (1 at 1.87 to 1.89 and 1 at 2.14 to 2.27 Å) and 1 Bi at 2.13 to 2.30 Å. O5 and O8 have 1 Mo at 1.72 to 1.73 Å and 2 Bi at 2.65 to 2.97 Å. O7 has 1 Mo at 1.71 Å and 1 Bi at 2.98 Å (Mo–O–Bi 128°). O9 has 1 Mo at 1.68 Å. The shortest Mo–Mo distance is 3.29 Å, Bi–Mo 3.51 Å and Bi–Bi 3.74 Å.", "DFT ends in this structure from the starting structure. From a learned potential's guess it ends in another form, which isn't clearly lower. The other start was tried in r²SCAN alone.", "Formation energy: −1.813 eV per atom, from rhombohedral Bi (space group R-3m), bcc Mo (space group Im-3m) and O₂ molecules.", "Magnetism: no moments.", "r²SCAN had relaxed the crystal to 14.12 Å³ per atom.", "Band gap (r²SCAN0): 4.85 eV, indirect, from a point near k = (0.17, 0, 0.33) to a point near k = (0.05, 0, 0.32). At their nearest, the two edges' k-points lie 0.11 Å⁻¹ apart. The least direct gap is 4.87 eV, at a point near k = (0.1, 0, 0.34). Spin–orbit coupling, which is left out, may narrow this gap. In our tests on 266 insulators with bismuth, pooled over methods from PBE and r²SCAN to hybrids and G₀W₀, it took 0.45 eV off the gap in the median, and up to 1.7. On this structure r²SCAN's gap is 3.10 eV, and its least direct gap is 3.13 eV. Here k is in the reciprocal axes of the conventional cell. r²SCAN0 is meant for wide gaps. In our tests, those that it put under 5 eV were 0.8 eV too wide on average."]}, "run_times": {"this_calculation": ["The learned potential PET-MAD, first guess at the structure, which DFT may not use (68 atoms): 33 s on 4 vCPUs (AMD EPYC).", "r²SCAN single point, 3 runs (68 atoms): from 28 s (12 k-points, spin-polarised) to 31 s (40 k-points) on 16 vCPUs (Intel Xeon), summing to 89 s.", "r²SCAN single point, 2 runs (68 atoms): 4 s (40 k-points) and 4 s (48 k-points) on one H100 GPU.", "r²SCAN single point (68 atoms, 6 k-points): 39 s on 4 vCPUs (Intel Xeon).", "r²SCAN relaxation, 2 runs (68 atoms, 7 steps): 34 s (12 k-points) and 62 s (8 k-points) on 16 vCPUs (AMD EPYC).", "r²SCAN relaxation (68 atoms, 12 k-points, 6 steps): 4 s on one H100 GPU.", "r²SCAN0 relaxation (68 atoms, 6 k-points, 10 steps): 4.0 min on 32 vCPUs (AMD EPYC).", "r²SCAN single point with band energies, 3 runs (68 atoms, 12 k-points): from 48 s (bands at 59 k-points) to 86 s (bands at 40 k-points) on 16 vCPUs, summing to 3.2 min.", "r²SCAN0 single point with band energies (68 atoms, 6 k-points, bands at 3 k-points): 2.1 min on 32 vCPUs (AMD EPYC).", "Together these used 5.0 vCPU-hours and 11 s of an H100."]}}